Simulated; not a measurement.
{"formula": "AgPb5Cl12", "space_group": "C2/m", "property": "relaxed structure and formation energy", "method": {"name": "r²SCAN+rVV10", "program": "dft", "known_error": "On layered crystals in our tests, it missed measured formation enthalpies by 0.08 eV per atom and volumes by 1.9% on average. Its competing phases and elements may have used any of our builds. Put on one zero, their energies agreed within 0.13 meV per atom in nine of ten, but about one magnetic run in fifty ended in another state."}, "notes": ["A learned potential took the relaxation's first steps, and DFT finished it. No distortion of lower symmetry was looked for, except any that an order of spins or orbitals brings, so the crystal may be unstable against one.", "The values with spin–orbit coupling rest on a further run, with no atom moved and the spins started along c. All the others leave it out. In our tests on four compounds of Pb, formation energies lay 0.12 eV per atom below measured enthalpies on average without the coupling, and 0.03 below with it.", "The hull is built from a list of measured and predicted phases of these elements, in the same method. Most of those were relaxed by a learned potential and then loosely by DFT, which in a few left the potential's cell as it was.", "In our tests the cohesive energies of 22 transition metals missed by 0.4 eV per atom on average, and a compound carries its elements' errors in proportion.", "Without spin–orbit coupling, which lowers free atoms of Tl, Pb, Bi and Po, the cohesive energy is too high.", "A label such as Pb1 counts that element's sites, in the structure's order.", "The formation energy is relative to fcc Ag, fcc Pb and Cl₂ molecules.", "Our list of phases has no other structure of this formula, so none was compared.", "Its gap is called direct or indirect in the zone of the magnetic cell, which is twice as large as the crystal's primitive cell and folds its bands.", "Without a U, the gap in r²SCAN+rVV10 of a compound with moments on an open d shell can be several times too narrow.", "r²SCAN+rVV10 can choose the wrong magnetic order, or give one to a crystal that really has none."], "caution": "Some of these results are doubtful; see the notes after them.", "values": {"formation_energy_eV_per_atom": -1.226, "energy_above_hull_meV_per_atom": 90, "cohesive_energy_eV_per_atom": 3.14, "band_gap_eV": 0.66, "gap_is_direct": false, "least_direct_gap_eV": 0.68, "density_g_per_cm3": 4.93, "volume_Å3_per_atom": 29.36, "magnetic_order": "antiferromagnetic", "kind_of_order_is_decided_in_this_method": false, "net_moment_μB_per_formula_unit": 0.0, "formation_energy_with_spin_orbit_eV_per_atom": -1.139, "band_gap_with_spin_orbit_eV": 0.66, "dimensions_of_bonding": 2, "is_polar": false, "nearest_neighbours_Å": {"Ag–Cl": 2.49, "Pb–Cl": 2.77}, "neighbours": {"Ag": "6 Cl (4 at 2.49 and 2 at 3.08 Å) [AgCl₆ octahedron, uneven bonds, angles 81 to 99°]", "Pb1 and Pb2": "6 Cl at 2.77 to 3.10 Å [PbCl₆ octahedron, uneven bonds, angles 68 to 104°]", "Pb3": "6 Cl (2 at 2.88, 2 at 2.89 and 2 at 2.92 Å) [PbCl₆ octahedron, angles 83 to 98°]", "Cl1": "3 Pb at 2.88 Å", "Cl2": "2 Pb at 2.77 Å (95° apart) and 1 Ag at 3.08 Å", "Cl3": "3 Pb (1 at 2.89, 1 at 2.92 and 1 at 2.93 Å)", "Cl4": "1 Ag at 2.49 Å and 2 Pb at 2.92 and 3.10 Å"}, "lowest_mixture_of_other_formulas": [{"formula": "PbCl2", "space_group": "Pnma", "share_of_atoms": 0.833, "formation_energy_eV_per_atom": -1.464, "structure_is_from": "the Materials Project"}, {"formula": "Ag3Cl5", "space_group": "C2/m", "share_of_atoms": 0.148, "formation_energy_eV_per_atom": -0.621, "structure_is_by_analogy": true}, {"formula": "Cl2", "space_group": "Cmce", "share_of_atoms": 0.018, "formation_energy_eV_per_atom": -0.207, "structure_is_from": "the Materials Project"}], "energy_above_that_mixture_meV_per_atom": 90}, "structure": {"cell": {"a": 7.568, "b": 12.819, "c": 11.305, "beta": 105.47}, "sites": [["Ag", "2a", 0, 0, 0], ["Pb", "2d", 0, 0.5, 0.5], ["Pb", "4g", 0, 0.3402, 0], ["Pb", "4h", 0, 0.1661, 0.5], ["Cl", "4i", 0.1182, 0, 0.3677], ["Cl", "4i", 0.2987, 0, 0.8613], ["Cl", "8j", 0.1136, 0.3308, 0.3617], ["Cl", "8j", 0.201, 0.1395, 0.1171]], "relaxed_in": "r²SCAN+rVV10", "before_relaxation": {"source": "a calculated one from the Alexandria database", "space_group": "C2/m", "cell": {"a": 7.608, "b": 12.935, "c": 12.802, "beta": 92.49}, "sites": [["Ag", "2a", 0, 0, 0], ["Pb", "2d", 0, 0.5, 0.5], ["Pb", "4g", 0, 0.343, 0], ["Pb", "4h", 0, 0.1662, 0.5], ["Cl", "4i", 0.1605, 0, 0.3823], ["Cl", "4i", 0.3602, 0, 0.8726], ["Cl", "8j", 0.1597, 0.3326, 0.3814], ["Cl", "8j", 0.1611, 0.1396, 0.1009]]}}, "notes_on_the_results": {"notes": ["The crystal's relaxation moved far from the starting structure.", "Through its 6 Cl, Ag shares edges with 6 Pb. Through their 6 Cl, Pb1 and Pb3 each share edges with 6 Pb. Through its 6 Cl, Pb2 shares edges with 3 Ag and 3 Pb.", "The strongest bonds, judged by their lengths, form layers, and the shortest contact between those is Cl–Cl at 3.51 Å.", "The magnetic order is undecided, since the lowest states are too close to rank with confidence. The spins lie 7.4 Å or more apart and hardly couple, so they would be paramagnetic at all but the lowest temperatures.", "The gap depends on the order: in r²SCAN+rVV10 and on the same k-points, another state, with a net moment of 1.0 μB per formula unit, has a gap that is 0.08 eV narrower.", "Spin–orbit coupling changes the gap by at most a third, and on average narrows the direct gaps by under a third of the least one, so the bands are taken not to be inverted by it. Its band edges weren't searched for again with spin–orbit coupling, so its gap with that may be too wide."]}, "run_times": {"relaxation_and_ground_state": ["The learned potential PET-MAD, first guess at the structure, which DFT may not use (18 atoms): 15 s on 4 vCPUs (AMD EPYC).", "r²SCAN+rVV10 single point, 15 runs (spin-polarised): from 7 s (36 atoms, 12 k-points, light settings) to 31 s (18 atoms, 96 k-points) on 16 vCPUs, summing to 4.0 min.", "r²SCAN+rVV10 single point (18 atoms, 24 k-points, light settings): 21 s on 4 vCPUs (Intel Xeon).", "r²SCAN+rVV10 relaxation, 5 runs (spin-polarised): from 29 s (18 atoms, 45 k-points, 2 steps) to 60 s (18 atoms, 96 k-points, 2 steps) on 16 vCPUs (Intel Xeon), summing to 4.0 min.", "r²SCAN+rVV10 single point with band energies, 3 runs (36 atoms, spin-polarised): from 40 s (12 k-points, bands at 13 k-points) to 3.5 min (48 k-points, bands at 118 k-points) on 16 vCPUs (Intel Xeon), summing to 5.8 min.", "r²SCAN+rVV10+SOC single point with band energies (36 atoms, 12 k-points, bands at 13 k-points): 3.0 min on 16 vCPUs (Intel Xeon).", "Together these used 4.5 vCPU-hours."]}}